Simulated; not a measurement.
{"formula": "SrCrF4", "space_group": "I4/mcm", "property": "lattice thermal conductivity", "of": {"temperature_K": 600}, "method": {"name": "the phonons' Boltzmann equation with three-phonon, four-phonon and isotope scattering but none by spins, and wave-like tunnelling between branches, on forces from r²SCAN+U", "program": "The DFT code, phono3py 4.13 and FourPhonon 1.3, with our own scripts for the force constants", "known_error": "In our tests near 300 K, some in PBEsol, crystals that were too anharmonic for this method or had imaginary modes came out at 0.3 to 4 times the measured value."}, "notes": ["The forces are those of the ferromagnetic state that was calculated, at 0 K. Heat that the spins carry is left out, and so is their scattering of phonons. That scattering would lower the lattice's part, above all where the spins are disordered. In our test at 300 K, MnF₂, MnO and MnTe, and NiO and Fe₂O₃ with a U, came out at 0.7 to 1.4 times their measured conductivities, but Cr₂O₃ at 3.4 times.", "Wavevectors q are in the reciprocal axes of the conventional cell.", "The remaining notes are on the crystal's structure and ground state.", "In our tests on five chlorides and bromides, the gap in r²SCAN with a U was up to 1.5 eV too narrow. We have tested no fluoride, whose gap may be several eV too narrow.", "r²SCAN+U can choose the wrong magnetic order, or give one to a crystal that really has none."], "caution": "Some of these results are doubtful; see the notes after them.", "structure": {"cell": {"a": 5.688, "c": 10.876}, "sites": [["Sr", "4a", 0, 0, 0.25], ["Cr", "4d", 0, 0.5, 0], ["F", "16l", 0.176, 0.676, 0.126]], "relaxed_in": "r²SCAN+U (U = 1 eV on Cr)", "starting_structure": "a measured one from the Crystallography Open Database"}, "values": {"conductivity_W_per_m_K": null}, "ground_state": {"method": "r²SCAN+U", "program": "dft", "energy_above_hull_meV_per_atom": 0, "magnetic_order": "ferromagnetic", "kind_of_order_is_decided_in_this_method": false}, "notes_on_the_results": {"notes": ["The conductivity isn't settled, since in displacements as large as thermal motion's at 600 K the cubic forces are 31.3% of the harmonic ones, and we trust force constants of the lattice at rest only up to 30%. Its phonons' widths are on average 7.7% of their frequencies. The fitted force constants give no imaginary phonon.", "The solution itself came to 1.91 W/(m K), as a mean over directions. That and the figures below may be far off, and count as no values. In our tests, crystals that were too anharmonic mostly came out at 0.4 to 0.9 times their measured conductivities, but CuI at 4 times. The force constants were fitted to the forces in 76 randomly displaced supercells, with Born charges found by perturbation theory with PBEsol+U, on the crystal as relaxed in that, with a U of 2.8 eV on Cr.", "By direction, the solution came to 1.82 W/(m K) in the plane of a and b, and 2.08 along c.", "The heat capacity is 2.72 MJ/(m³ K). In displacements as large as classical thermal motion's, the cubic forces are 31% of the harmonic ones. The strongest bonds set that figure, which says little of a loosely held atom. Over all the modes, most of which carry little heat, the phonons' widths are on average 7.7% of their frequencies. Four-phonon collisions make 24% of the scattering of those that carry the heat.", "Half of the heat is carried by phonons below 51 cm⁻¹, and nine tenths below 173, in a spectrum that reaches 562 and whose widest gap runs from 334 to 379. Half is carried by free paths of over 11 nm, in modes that hold 0.72% of the heat capacity. Half is carried by phonons that are faster than 2.6 km/s, and half by those that live longer than 4.2 ps. These medians follow whichever modes still carry the heat, so more scattering can raise them.", "By frequency, in steps of 25 cm⁻¹ from zero, the shares of the heat are 14, 35, 19, 8, 7, 5, 2, 1, 2 and 2%, with 5% above 250. By branch, counted from the lowest at each wavevector, the first 6 carry 26, 26, 21, 1, 1 and 3%, and the other 30 together 22%.", "These are the 8 modes with the largest shares of the heat on this mesh of 810 wavevectors, each with its number of equivalent wavevectors, its frequency, speed and lifetime, and their joint share: branch 1 at q = (1/9, 0, 1/5), ×8, 24 cm⁻¹, 2.6 km/s, 29 ps, 4.8%; branch 3 at q = (1/9, 0, 0), ×4, 32 cm⁻¹, 4.8 km/s, 11 ps, 3.8%; branch 3 at q = (1/9, 0, 1/5), ×8, 47 cm⁻¹, 5.0 km/s, 6.2 ps, 3.8%; branch 3 at q = (0, 0, 1/5), ×2, 35 cm⁻¹, 5.6 km/s, 15 ps, 3.2%; branch 1 at q = (1/9, 0, 0), ×4, 18 cm⁻¹, 2.7 km/s, 24 ps, 2.6%; branch 2 at q = (1/9, 0, 0), ×4, 19 cm⁻¹, 2.8 km/s, 22 ps, 2.6%; branch 2 at q = (1/9, 0, 1/5), ×8, 25 cm⁻¹, 2.9 km/s, 13 ps, 2.5%; branch 2 at q = (1/9, 1/9, 1/5), ×8, 30 cm⁻¹, 2.6 km/s, 17 ps, 2.5%. The modes nearest Γ also stand for the longer waves that the mesh misses, so their shares, and those of the lowest frequencies, depend on the mesh. The four-phonon rates are sampled at random, so the lifetime and share of a mode that is scattered mostly that way can be far off.", "It would be 30% higher without four-phonon scattering, the same with one isotope of each element, and the same by relaxation times, which treat every collision as resisting the flow. Tunnelling between modes gives 22% of it, or 0.42 W/(m K), which is left out of the shares of the heat above. Our own correction for the longest sound waves, which phono3py's mesh samples poorly, gives 10% of the conductivity. In grains of 100 nm, whose walls scatter every phonon, it is 1.63 W/(m K), or 85% as much. Of the heat in those grains, tunnelling aside, half is carried below 59 cm⁻¹ and nine tenths below 204, and the lowest three branches carry 68%. With the bulk crystal's tunnelling, the conductivity within such a grain is 1.57 W/(m K) along a, 1.57 along b and 1.76 along c. Tunnelling isn't calculated again for the mean values without four-phonon scattering, with one isotope of each element and in grains, but is held at 0.42 W/(m K).", "By the fitted force constants, the lowest optical mode at Γ is 84 cm⁻¹, with 96% of its kinetic energy on F; and the lowest mode of the waves that double the cell, at the zone-boundary point q = (0, 0, 1), is 56 cm⁻¹, moving the atoms mostly perpendicular to c, with 64% of its kinetic energy on F and 36% on Sr.", "At 600 K its phonons are strongly damped. Heat then also shifts their frequencies, which is left out, and can change the value by a third or more.", "A separate calculation of its harmonic spectrum, by frozen waves, found no imaginary mode at its own wavevectors.", "The remaining notes are on the crystal's structure and ground state.", "Learned potentials relaxed some other structures of this formula and put them higher, and DFT didn't calculate them, so one may still be lower.", "The lowest calculated mixture of competing phases rests on the fitted energy of Cr, with which that metal's compounds are usually off by 0.1 eV for each of its atoms, and seldom by over 0.3. Alloys and other metal-rich compounds of Cr are left out in r²SCAN+U, and one of them might lower the mixture.", "The magnetic order is undecided, since the lowest states are too close to rank with confidence.", "The gap depends on the order: in r²SCAN+U and on the same k-points, another state, with opposed spins and no net moment, has a gap that is 0.18 eV wider."]}, "run_times": {"this_property": ["Drawing of randomly displaced supercells: 1 s on 4 vCPUs (AMD EPYC).", "r²SCAN+U single point, 72 runs (spin-polarised): from 11 s (36 atoms, 2×2×2 k-mesh) to 41 s (60 atoms, 2×2×2 k-mesh) on 16 vCPUs, summing to 27 min.", "r²SCAN+U single point, 8 runs (36 atoms, spin-polarised): from 21 s (4 k-points) to 37 s (6 k-points) on 4 vCPUs (AMD EPYC), summing to 3.9 min.", "PBEsol+U single point, 5 runs (12 atoms, spin-polarised): from 7 s (75 k-points) to 15 s (245 k-points) on 4 vCPUs (AMD EPYC), summing to 46 s.", "PBEsol+U search for the lowest filling of the orbitals, 2 runs (12 atoms, 16 k-points, spin-polarised, light settings): 4 to 11 s each on 4 vCPUs (AMD EPYC).", "PBEsol+U relaxation (12 atoms, 75 k-points, spin-polarised, 5 steps): 17 s on 4 vCPUs (AMD EPYC).", "PBEsol+U single point with band energies, 2 runs (12 atoms, 245 k-points, spin-polarised): 17 s (bands at 8 k-points) and 23 s (bands at 40 k-points) on 4 vCPUs (AMD EPYC).", "PBEsol+U DFPT permittivity and Born charges with their ground state (12 atoms, 75 k-points, spin-polarised): 42 s on 16 vCPUs (AMD EPYC).", "phono3py and FourPhonon, phonon Boltzmann transport with three-phonon scattering and randomly sampled four-phonon processes, after a fit of force constants to given forces (12 atoms, 810 three-phonon q-points): 3.8 min on 16 vCPUs (AMD EPYC).", "Together these used 8.7 vCPU-hours."]}}